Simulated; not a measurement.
{"film": "amorphous In–Ga–Zn oxide (In:Ga:Zn = 2:1:1)", "defect": "one added H", "method": "Plane-wave PAW DFT in VASP 6.6.1, with the potentials In_d, Ga_d_GW, Zn, O and H, at 450 eV, in a periodic amorphous cell of about 72 metal atoms, made self-consistent at the one k-point (¼, ¼, ¼). Each run begins with a rough one in PBEsol, which in a charged cell gives a BRMIX warning, as it starts from neutral atoms. Every run is a single point at a structure that r²SCAN relaxed in our DFT code, in a cell that a learned potential had quenched. A defect's structure is a minimum from a search about one site. It needn't be the lowest there, nor its charge the stable one. The cell has one defect for about 100 O, and a uniform background cancels any charge. Its O are matched to the perfect film's by the least movement, which also names any vacant site, and a distance from the defect is from the nearest of that site and its H. r²SCAN and LAK are meta-GGAs, and HSE06 is a screened hybrid. A shift is a core electron's binding energy, as XPS sees it, less its element's mean in the perfect cell. An initial-state shift has no hole, and is that of the depth of r²SCAN's 1s level, for the metals too. A shift with the hole comes from the cost in total energy of taking an electron from one atom's O 1s, In 3d, Ga 2p or Zn 2p shell and out of the cell, while the valence electrons relax, without spin, and the atoms and the other core electrons are held. That cost less the 1s level's depth is set against its mean over eight O, or two atoms of that metal, drawn at random from the perfect cell, and the difference is added to the initial-state shift. A defect's cell is aligned with the perfect one on the levels of the half of the atoms that lie furthest from the defect. The atoms described are any hydroxyl's O, the nearest metal to any H on metal and, where electrons are trapped, the nearby metal or pair of metals whose spheres gain most s electrons in r²SCAN. Beside an H, those must also match the metals that hold the electrons in our DFT code. If that leaves no O or no metal, the most changed one is added, which is that within 4 Å whose 1s level the defect moves most, up or down. In, Ga and Zn count as bonded to O within 2.65, 2.35 and 2.5 Å, and to H within 2.45, 2.2 and 2.25, and H to O within 1.3.", "film's_making": "The film is modelled by 8 cubic, periodic and stoichiometric cells of 171 atoms, with no surface and no hydrogen of their own. A learned potential cooled each from a melt, at 10 K/ps from 1,900 to 700 K, at no pressure. r²SCAN relaxed the cells to zero pressure, though a cube keeps a shear stress of about 1 GPa, and aged them: it put a vacancy (neutral, and +2) or a proton at each O, or a hydride beside each metal atom, relaxed, undid that and relaxed again, and kept any form that was over 0.04 eV lower with no O–O or metal–metal bond. A wider search can still find lower ones. A sputtered or ALD film isn't made so, and its structure may differ.", "known_errors": "An initial-state shift can have the wrong sign beside a defect: in our first 450 or so defects, r²SCAN's hole added 0.4 to 1.0 eV at a hydroxyl, and took 0.3 to 1.0 eV from a metal with trapped electrons, 0.2 ± 0.1 from a hydride's metal and 0.1 ± 0.2 from an O beside a vacancy. Beside a charged defect that was alone, with no free carriers, the shifts would be roughly 0.2 eV higher for each positive charge and lower for each negative one, which can be 100% of them, and that isn't added. The few drawn atoms leave the zero of the shifts with a hole unsure by about 0.04 eV, or 8% of a shift of 0.5 eV. In five defects' cells, a cutoff of 600 eV or four k-points moved r²SCAN's shifts by at most 0.01 eV, or 2% of their mean size. Between gases, such shifts were within about 5% of those of PySCF with all electrons, though each metal had only two or three gases. No larger cell was tried, and no second code has repeated a film.", "lab_check": "Against hydroxyls' measured O 1s shifts in eight crystalline hydroxides and oxyhydroxides, r²SCAN's were 14% (0.16 eV) off on average, mostly too small, which passes our bar of 25%. LAK's and HSE06's were 12% off. In amorphous InGaZnO₄, ZnGa₂O₄ and ZnAl₂O₄, seven separations of O 1s from a metal's line, less the same in that metal's own oxide, were 92% (0.23 eV) off in r²SCAN, which misses that bar, though the sources themselves scatter by 0.1 to 0.3 eV. The shifts of metal–metal bonds in GaSe and InSe had the right sign and were 33% too small, but are too few for a test. No shift at a vacancy or a hydride was checked.", "series": "XPS shifts: added H atoms in amorphous In–Ga–Zn oxide (In:Ga:Zn = 2:1:1)", "cell": {"name": "cell 4, site 79", "atoms_with_no_defect": "In36 Ga18 Zn18 O99", "side_Å": 13.0, "film's_density_g/cm³": 6.1}, "charge": "−1", "hydrogen_is": "a hydroxyl", "atoms_within_4_Å_of_the_defect_or_described_below,_by_their_numbers_in_this_cell,_xyz_in_Å": "H 171: 0.00 0.00 0.00; O 96: -0.54 0.81 -0.02; O 81: 0.77 -1.53 0.76; O 168: -1.10 -1.23 -1.79; In 12: -0.38 1.52 1.97; Zn 54: -2.41 -0.05 -0.85; Ga 42: 0.41 2.28 -1.12; In 22: 0.86 -2.08 -1.28; O 99: 0.74 0.93 -2.36; O 94: 2.89 -0.43 -0.47; In 31: -0.81 -2.09 1.99; O 157: 1.55 0.98 2.45; In 6: 2.61 -0.72 1.72; O 165: -1.23 -0.11 2.99; O 79: 0.08 3.19 0.66; Zn 62: -0.64 0.04 -3.39; O 100: 2.27 2.63 -0.76; O 82: -2.68 1.49 -2.08; Ga 46: 3.42 1.23 -1.08; O 134: 1.35 -1.72 -3.32; In 1: -4.29 0.52 0.89", "about_this_form": ["In r²SCAN this form's highest filled level lies over the conduction edge or within 0.3 eV of it, so in a larger cell the band may take its electrons.", "Its H is bonded as at charge +1, and metals nearby trap the two further electrons. Except in Ga-rich films with no In, such forms nearly always lie over their site's form at +1 in HSE06, even with the Fermi level at the conduction edge.", "The film doesn't go back once this defect is undone, so its changes include a lasting rearrangement."], "atoms": [{"line": "O 1s of atom 96", "is": "a hydroxyl's O", "neighbours_(and_how_many_O_each_metal_has)": "Ga at 2.06 Å (5 O), In at 2.12 Å (5 O), Zn at 2.21 Å (4 O); H at 0.980 Å", "from_the_defect_Å": 0.98, "in_the_perfect_film": "Zn at 1.88 Å (4 O), In at 2.15 Å (5 O), In at 2.19 Å (5 O)", "moved_from_there_Å": 2.13, "initial-state_shift_in_r²SCAN_eV": 0.69, "of_which_the_change_from_the_perfect_film_eV": 0.85, "shift_with_the_hole_eV": {"r²SCAN": 1.27, "LAK": 1.37, "HSE06": 1.27}}, {"line": "In 3d of atom 1", "is": "a metal with a share of the trapped electrons", "neighbours": "O at 2.07, 2.11 and 2.20 Å; nearest metal Zn at 2.63 Å", "from_the_defect_Å": 4.41, "in_the_perfect_film": "O at 2.04, 2.06, 2.12, 2.15 and 2.33 Å; nearest metal Zn at 3.14 Å", "moved_from_there_Å": 0.61, "s_electrons_gained_in_r²SCAN": 0.17, "initial-state_shift_in_r²SCAN_eV": -0.29, "of_which_the_change_from_the_perfect_film_eV": 0.07, "shift_with_the_hole_eV": {"r²SCAN": -0.88, "LAK": -0.95, "HSE06": -0.97}}], "other_atoms_within_4_Å": {"columns": "the atom (and its neighbours), its distance from the defect in Å, its initial-state shift in r²SCAN, and the change in that from the perfect film, in eV", "rows": ["O 81 (In3) 1.88 0.20 -0.17", "O 168 (In2Zn2) 2.44 -0.13 -0.18", "In 12 (5 O) 2.52 0.09 -0.20", "Zn 54 (4 O) 2.55 0.21 0.21", "Ga 42 (5 O, was 4 O) 2.57 -0.27 -0.24", "In 22 (5 O, was 6 O) 2.59 0.17 -0.02", "O 99 (GaZn2, was InGaZn2) 2.64 -0.86 -0.82", "O 94 (InGa2, was In2Ga2) 2.95 0.41 -0.41", "In 31 (5 O) 3.00 0.18 0.08", "O 157 (In2Zn, was In2Zn2) 3.06 -0.28 -0.50", "In 6 (6 O) 3.20 -0.06 -0.32", "O 165 (In3Zn) 3.24 0.04 0.02", "O 79 (In2GaZn, was In2Ga) 3.25 -0.06 -0.21", "Zn 62 (4 O, was 5 O) 3.45 -0.06 -0.02", "O 100 (InGa2Zn) 3.55 0.28 -0.41", "O 82 (InZn3, was InZn4) 3.70 -0.20 -0.09", "Ga 46 (4 O) 3.79 0.01 -0.31", "O 134 (In2GaZn) 3.98 -0.03 -0.09"]}, "initial-state_shifts_in_r²SCAN_of_the_cell's_98_O_other_than_a_hydroxyl's": {"mean_change_from_the_perfect_film_of_the_10_within_4_Å_eV": -0.29, "greatest_eV": {"here": 0.68, "at_the_same_sites_in_the_perfect_film": 0.82}, "number_over_+0.8_eV": {"here": 0, "at_the_same_sites_in_the_perfect_film": 1}}, "rough_addition_to_the_shifts_beside_the_defect_if_it_were_alone,_with_no_background_or_free_carriers,_as_a_point_charge_in_the_film's_calculated_static_permittivity_eV": -0.19, "mean_seconds_for_one_hole_on_16_vCPUs,_with_the_last_two_starting_from_r²SCAN's_orbitals": {"the start in PBEsol": 490, "r²SCAN": 818, "LAK": 1005, "HSE06": 4750}, "run_times": ["r²SCAN ground state, with core levels and field gradients, in VASP, 2 runs (171 to 172 atoms): 772 to 962 s each on 16 vCPUs (AMD EPYC).", "single points with a core hole in r²SCAN, then LAK, then HSE06, in VASP, 2 runs (172 atoms): 4,805 to 9,324 s each on 16 vCPUs (AMD EPYC).", "LAK ground state, with core levels and field gradients, in VASP (172 atoms): 745 s on 16 vCPUs (AMD EPYC).", "HSE06 ground state, with core levels and field gradients, in VASP (172 atoms): 2,978 s on 16 vCPUs (Intel Xeon)."]}